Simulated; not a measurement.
{"formula": "Na4GaCr3O8", "space_group": "R-3m", "property": "relaxed structure and formation energy", "method": {"name": "r²SCAN+U (U = 1 eV on Cr)", "program": "dft", "known_error": "On oxides and halides with a U in our tests, it missed measured formation enthalpies by 0.03 eV per atom and volumes by 1% on average. Its competing phases and elements may have used any of our builds. Put on one zero, their energies agreed within 0.13 meV per atom in nine of ten, but about one magnetic run in fifty ended in another state."}, "notes": ["A learned potential took the relaxation's first steps, and DFT finished it. No distortion of lower symmetry was looked for, except any that an order of spins or orbitals brings, so the crystal may be unstable against one.", "The hull is built from a list of measured and predicted phases of these elements, in the same method. Most of those were relaxed by a learned potential and then loosely by DFT, which in a few left the potential's cell as it was.", "The energies of the metals with a U, and of O₂, F₂ and Cl₂, each have a shift that is fitted to measured formation enthalpies.", "A label such as Na1 counts that element's sites, in the structure's order.", "The formation energy is relative to bcc Na, α-Ga, Cr's fitted energy and O₂'s fitted energy.", "Our list of phases has no other structure of this formula, so none was compared.", "In our tests on oxides, the gap in r²SCAN with a U missed measured ones by 0.5 eV on average, and was about as often too wide as too narrow.", "r²SCAN+U can choose the wrong magnetic order, or give one to a crystal that really has none."], "caution": "Some of these results are doubtful; see the notes after them.", "values": {"formation_energy_eV_per_atom": -2.232, "energy_above_hull_meV_per_atom": 6, "band_gap_eV": 3.43, "density_g_per_cm3": 4.54, "volume_Å3_per_atom": 10.19, "magnetic_order": "antiferromagnetic", "kind_of_order_is_decided_in_this_method": false, "net_moment_μB_per_formula_unit": 0.0, "dimensions_of_bonding": 3, "is_polar": false, "nearest_neighbours_Å": {"Ga–O": 2.01, "Cr–O": 2.02, "Na–O": 2.35}, "neighbours": {"Na1": "6 O at 2.35 Å [NaO₆ octahedron, angles 79 to 101°]", "Na2": "6 O at 2.35 Å [NaO₆ octahedron, angles 79 to 101°]", "Ga": "6 O at 2.01 Å [GaO₆ octahedron, angles 85 to 95°]", "Cr": "6 O at 2.02 Å [CrO₆ octahedron, angles 85 to 95°]", "O1": "3 Cr at 2.02 Å and 3 Na at 2.35 Å", "O2": "1 Ga at 2.01 Å, 2 Cr at 2.02 Å and 3 Na at 2.35 Å"}, "shortest_distances_of_other_pairs_Å": {"Na–Na": 2.98, "Ga–Cr": 2.98, "Cr–Cr": 2.98, "Na–Ga": 3.16, "Na–Cr": 3.16}, "lowest_mixture_of_other_formulas": [{"formula": "NaCrO2", "space_group": "R-3m", "share_of_atoms": 0.75, "formation_energy_eV_per_atom": -2.273, "structure_is_from": "the Materials Project"}, {"formula": "NaGaO2", "space_group": "Pna2_1", "share_of_atoms": 0.25, "formation_energy_eV_per_atom": -2.134, "structure_is_from": "the Materials Project"}], "energy_above_that_mixture_meV_per_atom": 6}, "structure": {"cell": {"a": 5.962, "c": 15.888}, "sites": [["Na", "3a", 0, 0, 0], ["Na", "9e", 0.5, 0, 0], ["Ga", "3b", 0, 0, 0.5], ["Cr", "9d", 0.5, 0, 0.5], ["O", "6c", 0, 0, 0.2329], ["O", "18h", 0.1663, 0.8337, 0.5662]], "relaxed_in": "r²SCAN+U (U = 1 eV on Cr)", "before_relaxation": {"source": "a calculated one from the Alexandria database", "space_group": "R-3m", "cell": {"a": 6.081, "c": 16.122}, "sites": [["Na", "3a", 0, 0, 0], ["Na", "9e", 0.5, 0, 0], ["Ga", "3b", 0, 0, 0.5], ["Cr", "9d", 0.5, 0, 0.5], ["O", "6c", 0, 0, 0.2323], ["O", "18h", 0.1664, 0.8336, 0.5661]]}}, "notes_on_the_results": {"notes": ["Through its 6 O, Na1 shares edges with 6 Na and 6 Cr, and corners with 6 Ga. Through its 6 O, Na2 shares edges with 6 Na, 2 Ga and 4 Cr, and corners with 6 Cr. Through its 6 O, Ga shares edges with 6 Na and 6 Cr, and corners with 6 Na. Through its 6 O, Cr shares edges with 6 Na, 2 Ga and 4 Cr, and corners with 6 Na.", "The relaxed crystal is itself among the listed phases, one from Alexandria.", "The magnetic order is undecided, since the lowest states are too close to rank with confidence.", "In its magnetic order, a distortion shifts atoms by up to 0.01 Å, which is averaged out in the structure that is given.", "Occupations of the d shells' natural orbitals, out of 1 for each spin, with U = 1 eV on Cr: Cr, majority 0.99 × 3, 0.31 × 2 and minority 0.24 × 2, 0.09 × 2, 0.08.", "Whether the band gap is direct is left open, since the calculated cell, of 32 atoms, is nearly 8 copies of a smaller one, whose bands it folds together."]}, "run_times": {"relaxation_and_ground_state": ["The learned potential PET-OMat, first guess at the structure, which DFT may not use (16 atoms): 8 s on 4 vCPUs (AMD EPYC).", "r²SCAN+U single point, 6 runs: from 8 s (16 atoms, 50 k-points, light settings) to 18 s (32 atoms, 25 k-points, spin-polarised, light settings) on 4 vCPUs (Intel Xeon), summing to 80 s.", "r²SCAN+U single point, 6 runs (spin-polarised): from 7 s (32 atoms, 25 k-points, light settings) to 65 s (32 atoms, 160 k-points) on 16 vCPUs (Intel Xeon), summing to 2.2 min.", "r²SCAN+U relaxation, 3 runs (spin-polarised): from 11 s (16 atoms, 4×4×4 k-mesh, 6 steps) to 24 s (32 atoms, 36 k-points, 5 steps) on 16 vCPUs (Intel Xeon), summing to 46 s.", "r²SCAN+U single point with band energies, 3 runs (32 atoms, 160 k-points, spin-polarised): from 79 s (bands at 30 k-points) to 2.4 min (bands at 76 k-points) on 16 vCPUs (Intel Xeon), summing to 5.2 min.", "Together these used 2.3 vCPU-hours."]}}